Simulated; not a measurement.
{"formula": "LiMg2RuH7", "space_group": "P6_3/mmc", "property": "orbital make-up of the electronic states", "method": {"name": "r²SCAN, with Löwdin's projections of the states", "program": "our DFT code", "known_error": "In our tests on 61 crystals, our DFT code and VASP agreed within 0.05 eV on a centre and 1 point on a share nine times in ten, but another choice of orbitals often changes a share by 10 to 60% of itself, and typically moves a centre by 0.1 eV, or by 0.3 for an early metal's d and 0.7 for a metal's p."}, "notes": ["Our DFT code projects the states on free atoms' orbitals, made orthogonal by Löwdin's method, and our own script averages over energy, so counts and shares are approximate.", "A shell's centre is the mean energy of the middle 80% of its filled states, over all its element's atoms, and its marks are the means around their 10% and 90% points. Its count includes its share of the bonds, so a formally empty shell has one too.", "Energies are from the valence-band top, and states are counted down to −12 eV. A shell may have gaps between its marks, so its centre is a mean and needn't be a level. Weight in a distant band can pull a mark far out, and the centre too.", "The shares of the highest filled and the lowest empty state are means over any states that are degenerate with them. Those within 0.3 eV can differ, since a flatter band nearby can outweigh that state.", "The rest of the states lies in shells that aren't named, such as most elements' outer s, or in no orbital, as between the atoms. Most metals' empty p shells aren't projected on, so their neighbours' counts and shares take in part of that weight.", "The remaining notes are on the crystal's structure and ground state.", "The gap in r²SCAN is typically 20 to 30% too narrow, by our tests."], "values": {"filled_shells": {"Ru 4d": {"electrons_per_atom": 7.9, "centre_eV": -1.25, "lower_mark_eV": -4.3, "upper_mark_eV": -0.1}, "H 1s": {"electrons_per_atom": 1.4, "centre_eV": -2.87, "lower_mark_eV": -5.5, "upper_mark_eV": -0.8}}, "shares_within_0.3_eV_of_the_valence_band_top_percent": {"Ru 4d": 87, "H 1s": 10, "the rest": 3}, "shares_within_0.3_eV_of_the_conduction_band_bottom_percent": {"H 1s": 37, "Ru 4d": 35, "the rest": 28}, "shares_of_the_highest_filled_state_percent": {"Ru 4d": 89, "H 1s": 9, "the rest": 2}, "shares_of_the_lowest_empty_state_percent": {"Ru 4d": 38, "H 1s": 37, "the rest": 25}}, "structure": {"cell": {"a": 4.676, "c": 10.605}, "sites": [["Li", "2b", 0, 0, 0.25], ["Mg", "4f", "1/3", "2/3", 0.0755], ["Ru", "2a", 0, 0, 0], ["H", "2c", "1/3", "2/3", 0.25], ["H", "12k", 0.1658, 0.3316, 0.5951]], "relaxed_in": "r²SCAN", "starting_structure": "a measured one, of the deuterated compound, from the Crystallography Open Database"}, "ground_state": {"method": "r²SCAN", "program": "our DFT code", "energy_above_hull_meV_per_atom": 0, "magnetic_order": "none"}, "run_times": {"this_property": ["Our DFT code, r²SCAN single point with density of states (22 atoms, 108 k-points, 1,176-point k-mesh for the density of states): 9 s on 16 vCPUs (AMD EPYC)."]}}